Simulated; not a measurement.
{"formula": "CaPt2Sb2", "space_group": "P2_1/m", "property": "electric field gradients and quadrupole couplings", "method": {"name": "r²SCAN", "program": "dft", "known_error": "These runs use's own PAW data, which differ from the ground state's."}, "notes": ["The gradients are for atoms at rest. Vzz is the tensor's principal value of largest size. A coupling is the size of eQVzz/h, for the isotope's tabulated quadrupole moment Q (Stone, IAEA, INDC(NDS)-0833, 2021). A site's number counts its element's sites in the structure's order.", "Spin–orbit coupling is left out, which can move the gradients at and beside Pt and Sb. In our tests it moved some heavy elements' by next to nothing, and Bi's in Bi₂Se₃ by over half."], "caution": "Some of these results are doubtful; see the notes after them.", "structure": {"cell": {"a": 4.924, "b": 4.533, "c": 10.27, "beta": 97.18}, "sites": [["Ca", "2e", 0.2226, 0.25, 0.2646], ["Pt", "2e", 0.2152, 0.25, 0.8751], ["Pt", "2e", 0.68, 0.25, 0.5002], ["Sb", "2e", 0.2049, 0.25, 0.6192], ["Sb", "2e", 0.7429, 0.25, 0.9843]], "relaxed_in": "r²SCAN", "starting_structure": "a calculated one from the Alexandria database"}, "values": {"sites": {"Ca": {"Vzz_1e21_V_per_m2": 2.7, "asymmetry": 0.63, "isotope": "43Ca", "quadrupole_coupling_size_MHz": 2.67, "highest_NQR_line_MHz": 0.548}, "Pt1": {"Vzz_1e21_V_per_m2": 4.72, "asymmetry": 0.56, "Vzz_axis": "along a"}, "Pt2": {"Vzz_1e21_V_per_m2": -10.4, "asymmetry": 0.56, "Vzz_axis": "along b"}, "Sb1": {"Vzz_1e21_V_per_m2": 7.91, "asymmetry": 0.17, "isotope": "121Sb", "quadrupole_coupling_size_MHz": 104, "highest_NQR_line_MHz": 31.0}, "Sb2": {"Vzz_1e21_V_per_m2": -15.1, "asymmetry": 0.49, "isotope": "121Sb", "quadrupole_coupling_size_MHz": 199, "highest_NQR_line_MHz": 57.1}}}, "ground_state": {"method": "r²SCAN", "program": "dft", "energy_above_hull_meV_per_atom": 68, "magnetic_order": "none"}, "notes_on_the_results": {"notes": ["By Löwdin's projections in the DFT code, Pt1's d orbitals hold 9.10 electrons, and dxy + dx²−y² − (dxz + dyz)/2 − dz² is +0.06, with z along the axis of Vzz; Pt2's d orbitals hold 9.14 electrons, and dxy + dx²−y² − (dxz + dyz)/2 − dz² is +0.05, with z along the axis of Vzz. These counts move charge from anions to cations, so they compare only between sites with like neighbours, and to about 0.03 electron. A positive imbalance makes Vzz more positive, but uneven p orbitals, which aren't counted, often outweigh it.", "The gradient at Pt1 and Pt2 is what is left of large parts that cancel.", "At Ca, Sb1 and Sb2, a coarser mesh of k-points may change the gradient by up to a quarter, or by 0.04 × 10²¹ V/m² where it is small.", "We haven't compared a gradient at Pt1 and Pt2 with measurement, so the known error doesn't cover it."]}, "run_times": {"this_property": ["r²SCAN single point with electric field gradients (10 atoms, 1,764 k-points): 1.8 min on 16 vCPUs (Intel Xeon).", "r²SCAN single point with electric field gradients on a coarser k-mesh as a check (10 atoms, 770 k-points): 91 s on 4 vCPUs (Intel Xeon).", "r²SCAN single point (10 atoms, 420 k-points): 20 s on 16 vCPUs (AMD EPYC).", "Together these used 39 vCPU-minutes."]}}